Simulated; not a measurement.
{"formula": "PdSiSe", "space_group": "Pca2_1", "property": "band gap", "method": {"name": "HSE06, without phonons or spin–orbit coupling, but for the values that name the coupling", "program": "dft", "known_error": "In our tests on nine compounds of Pd, Pt or Ir without moments, none an oxide, fluoride or chloride, HSE06 missed the measured gap by 0.3 eV on average, either way."}, "notes": ["HSE06's band edges were sought on its k-mesh, at points where the ground state's bands lie at or near their edges, and where its own levels pointed to a narrower gap. So a place that symmetry doesn't fix is usually taken from those bands, and is only rough.", "Coordinates of k are in the reciprocal axes of the conventional cell."], "values": {"band_gap_eV": 0.4, "gap_type": "indirect", "valence_top_at": "near k = (0.43, 0.4, 0.02)", "conduction_bottom_at": "near k = (0.38, 0.5, 0.35)", "least_direct_gap_eV": 0.88, "least_direct_gap_at": "near k = (0.38, 0.5, 0.35)", "band_gap_with_spin_orbit_eV": 0.37}, "structure": {"cell": {"a": 5.959, "b": 6.101, "c": 5.897}, "sites": [["Pd", "4a", 0.0182, 0.2305, 0], ["Si", "4a", 0.109, 0.1248, 0.3851], ["Se", "4a", 0.1157, 0.6405, 0.1052]], "relaxed_in": "r²SCAN", "starting_structure": "a calculated one from the Alexandria database"}, "ground_state": {"method": "r²SCAN", "program": "dft", "energy_above_hull_meV_per_atom": 137, "band_gap_eV": 0.24, "magnetic_order": "none"}, "notes_on_the_results": {"notes": ["The gap with spin–orbit coupling is HSE06's, less the 0.03 eV that the coupling takes from the gap in r²SCAN on this structure."]}, "run_times": {"this_property": ["HSE06 single point with band energies, 4 runs (12 atoms, 5×5×5 k-mesh): from 55 s to 62 s (both of those: bands at 18 k-points) on 16 vCPUs (AMD EPYC), summing to 3.9 min.", "HSE06 single point (12 atoms, 5×5×5 k-mesh): 32 s on 16 vCPUs (AMD EPYC).", "r²SCAN+SOC single point with band energies (12 atoms, 96 k-points, with a search for the band edges over many further k-points): 45 s on 16 vCPUs (AMD EPYC).", "Together these used 82 vCPU-minutes.", "Of these, the runs added for a study of the band edges with spin–orbit coupling (methods run: r²SCAN+SOC) used 12 vCPU-minutes.", "A calculation may also rest on runs that weren't added for it."]}}